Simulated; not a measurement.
{"film": "amorphous In–Ga–Zn oxide (In:Ga:Zn = 3:1:2)", "defect": "a proton", "series": "Protons in whole cells of amorphous In–Ga–Zn oxides, from film to film", "method": "Plane-wave PAW DFT in our DFT code, at the one k-point (¼, ¼, ¼) and at the film's own fixed lattice. r²SCAN found the structures, with the middle of a smooth cutoff at 330 eV in the searches and then at 540 eV. HSE06, DD-PBE0 and HISS are single points at those structures, at 510 eV. DD-PBE0 has 1/ε∞ = 0.26 of exact exchange, by the film's calculated ε∞, and HISS is a double range-separated hybrid. An even number of electrons was relaxed without spin, and then tested for a lower magnetic state in r²SCAN, but not in the hybrids. \"HSE06, relaxed\" has each structure converged again in HSE06. The search alone was at the k-point (½, ½, ½). A site is named by the metals about its O in the perfect film. The proton was relaxed from three starts on every O, and from more on the lower ones, with no anneal of the film. The hydride was relaxed in holes throughout the cell, and again about the lowest. A minimum or a hop wasn't kept if its atoms that move over 0.5 Å are 20 or more, and form a chain across the cell, and so join their own images. A glass can relax for good when it's disturbed. So at low or limiting minima the defect was undone and the film relaxed, and any gain of over 0.05 eV was added back there, and at each minimum that is nearer to that film than to the first. That test can miss a gain, so a low site may still owe some of its depth to one. It can also find a gain that a form hadn't taken, which puts that form too high. At −1, H was also searched throughout the cell as a hydroxyl beside two electrons that metals trap, mostly by drawing two metals together as the O between them made way. That search was at (¼, ¼, ¼), and passed over any form whose undoing left the glass itself lower. Each such form has its own correction for images. It had no hops, so how fast it arises is unknown. Hops between those minima were then tried in rounds, the likeliest to carry the flow first, by nudged elastic bands or from guessed saddles, and each saddle was converged and relaxed down both sides. It gets the lesser of their gains, and lies no lower than either. A converged elastic band also joins its own ends, at its top, and a low one that failed to was run longer, with twice the images. A band can step over a narrow saddle or a gain, or pass through a minimum or a hop that spans the cell, and so may join its ends too low. The search paired only minima whose O lie within 3.5 Å in the perfect film, and tried at most two hops between two O. But the film can shift two O together, so a last stage also allowed pairs whose O lie further apart, and any hop that was guessed to be low. It tried those that were likely to lower the way across, in up to six rounds. The long-range barrier is the top of the lowest way that was found from a site to its own periodic image, over the cell's lowest site, without the zero-point energy. The diffusivity D is that of one defect in equilibrium on the whole periodic network, as the mean of three axes. The search aims at the lowest way in any direction, so D is often that of one channel, which repeats from cell to cell. Rates are from harmonic transition-state theory with quantum modes and no thermal expansion, times Skodje and Truhlar's tunnelling factor for a parabolic barrier. A prefactor is one saddle's rate divided by exp(−barrier/kT), so it includes the zero-point energy, which the barrier leaves out. Every method's rate has r²SCAN's prefactor, in which any other mode within 15 cm⁻¹ of zero counts as 15. The modes are the whole cell's, at the search's settings. A site's share of the time includes its vibrations' free energy, and a rate from the lowest site counts only for that site's share. Only the sites and saddles that matter most were converged at 540 eV, and have their own hybrids and modes. The rest keep the search's energies, moved as those moved on average, though a hybrid can reorder them by a few tenths of an eV. A linear fit of ours, of the hybrids' energies to interatomic distances, then picked any further minima of charge +1 that a hybrid might put under the lowest, and up to three of those were converged too. One was passed over if it lay in another relaxed film, or if its own or a neighbour's undoing showed a gain in r²SCAN, or by that fit one of over half its depth in a hybrid. No value is the fit's. It also picked saddles to converge, where their assumed heights made a hybrid's way across seem too low or too high. A step's free energy is never taken as lower than that of either end. Where unconverged minima more than halved D in that way, the weightiest were converged too. A missed hop would make D too low, and a missed deeper site too high. A real film also has rarer and deeper sites than one cell, and other defects that trap, so fewer defects should move more slowly there. A formation energy has the Fermi level at the same method's conduction edge, with the atoms at rest, counts O from ½O₂ and H from ½H₂, and has Kumagai and Oba's correction for a charge's images, as the mean over the cell's converged structures at that charge. The level is the Fermi level at which the lowest forms that were found at the two charges tie, wherever they lie in the cell. It's counted from that edge, so one in the gap is negative. D at the edge is for the Fermi level at the conduction edge, if the proton freely becomes the cell's lowest hydride or, where that was searched, its lowest hydroxyl beside two trapped electrons, which are assumed not to move. It counts H's own three modes in each. A hydride can in fact hop, which may raise it by several decades where the (+1/−1) level is in the gap, while a lower form at −1 would lower it. In, Ga and Zn count as bonded to O within 2.65, 2.35 and 2.5 Å, and to H within 2.45, 2.2 and 2.25. A bond to O is broken or made if it passes that by 0.15 Å on both sides.", "film's_making": "The film is modelled by 7 cubic, periodic and stoichiometric cells of 168 atoms, with no surface and no hydrogen of their own. A learned potential cooled each from a melt, at 10 K/ps from 1,900 to 700 K, at no pressure. 1 more of this film's cells was dropped for beginning to crystallise. r²SCAN relaxed the cells to zero pressure, though a cube keeps a shear stress of about 1 GPa, and aged them: it put a vacancy (neutral, and +2) or a proton at each O, or a hydride beside each metal atom, relaxed, undid that and relaxed again, and kept any form that was over 0.04 eV lower with no O–O or metal–metal bond. A wider search can still find lower ones. A sputtered or ALD film isn't made so, and its structure may differ.", "known_errors": "In six cells of different compositions, r²SCAN's search went on with more starts at every O and about 70% more hops, but within its limits on which minima it pairs. That moved the barrier by at most 0.04 eV (3%), and D at 300 °C by at most 0.4 of a decade. An anneal by a learned potential, of 32 ps at up to 900 K, then led to a deeper site in two, by 0.12 and 0.18 eV (9 and 15% of the barrier, and about a decade in D), or in all six, by up to 0.5, if changes that span the cell count. In 14 cells the lowest site and the two weightiest saddles were converged again in a cell eight times as large, in r²SCAN at the lower cutoff and with no new search. The heights of 27 saddles moved by 0.12 eV (root mean square; 9% of the mean barrier), and by up to 0.3, while 1 didn't converge. None of those cells was of lowered density. Some of a site's depth in a hybrid may be a gain of the film's that r²SCAN lacks. The remaining tests were of single hops in such films. At the full cutoff and with opposite finite differences, 12 hops' r²SCAN prefactors moved by 0.08 of a decade (root mean square; 20%), but the harmonic approximation itself wasn't tested. At the same structures, 31 r²SCAN barriers differed in VASP by 0.05 eV (root mean square; 6%). Against the RPA at the same structures, 36 barriers of defects with H were on average 12% lower in r²SCAN, and 7 to 8% in HSE06 and DD-PBE0, while HISS's scattered by 12%. For 24 of bare vacancies, the root mean square difference was 5% in HSE06 and DD-PBE0, 10% in r²SCAN and 14% in HISS.", "lab_check": "For H⁺ in crystalline In₂O₃, HSE06's diffusivity at 450 °C was 6 times the measured one, within our bar of 30 times, but its activation energy was 44% (0.21 eV) too high, which misses our bar of 25%. In amorphous InGaZnO₄, HSE06's diffusivity (a geometric mean of eight cells) was off from four measured ones by a factor of 12 (from the logarithms' root mean square), within the bar of 30, being about 12 times too low at 100 °C and 19 times too high at 400. Its activation energy was 54% (0.44 eV) over the slope through those four, which misses the bar of 25%, and the other methods' were 46 to 68% over. The search was widened after the first comparison, in which HSE06 had a factor of 14 and 61%. The four are from one study, by way of a later paper's figure, of films rich in H whose ratio we took to be 1:1:1, and don't lie on one line: deuterium's slope up to 200 °C is 0.89 eV, and H's from 300 °C is 1.29. In crystalline ZnO, where we set no bar as measured slopes disagree, HSE06's diffusivity at 300 °C was about 85 times two measured ones, which traps may lower. Models of films' anneals and transistors' drift that were built on like calculations have missed their tests against measurements.", "cell": {"name": "cell 2", "atoms": "In36 Ga12 Zn24 O96", "side_Å": 12.87, "film's_density_g/cm³": 6.19, "defects_per_cm³": "5e+20"}, "search": "432 relaxations and 386 tried hops (26 of them in the last stage) gave 350 minima and 312 saddles that were kept. Of those, 3 sites and 26 tops were converged at 540 eV and kept, which in r²SCAN at 300 °C have 100% of the defect's time and 83% of the resistance. The main ones are given.", "lowest_sites": [{"site": "O 88 (In3Zn)", "hydrogen": [{"nearest_O_Å": 1.036, "next_O_Å": 1.46, "between_those_O_Å": 2.45, "nearest_O's_metals": "Zn at 2.01 Å (4 O), In at 2.14 Å (6 O), In at 2.21 Å (5 O)", "Bader_charge_e": 0.64}], "film's_change": {"furthest_move": "In by 1.77 Å", "move_over_0.5_Å": "1 In and 1 O", "bonds_broken": "1 In–O and 2 Zn–O", "bonds_made": "3 In–O, 1 Ga–O and 1 Zn–O"}, "over_the_lowest_eV": {"r²SCAN": 0.0, "HSE06": 0.0, "DD-PBE0": 0.0, "HISS": 0.12, "HSE06, relaxed": 0.0}, "share_of_the_defect's_time_in_r²SCAN": {"100 °C": "55%", "400 °C": "46%"}}, {"site": "O 134 (InZn3)", "hydrogen": [{"nearest_O_Å": 1.026, "next_O_Å": 1.52, "between_those_O_Å": 2.46, "nearest_O's_metals": "Zn at 1.92 Å (4 O), Zn at 2.01 Å (4 O), Zn at 2.01 Å (4 O)", "Bader_charge_e": 0.64}], "film's_change": {"furthest_move": "In by 1.78 Å", "move_over_0.5_Å": "1 In and 1 O", "bonds_broken": "1 In–O and 2 Zn–O", "bonds_made": "3 In–O, 1 Ga–O and 1 Zn–O"}, "over_the_lowest_eV": {"r²SCAN": 0.03, "HSE06": 0.03, "DD-PBE0": 0.03, "HISS": 0.18, "HSE06, relaxed": 0.03}, "share_of_the_defect's_time_in_r²SCAN": {"100 °C": "45%", "400 °C": "54%"}}, {"site": "O 139 (In3)", "hydrogen": [{"nearest_O_Å": 0.994, "next_O_Å": 1.63, "between_those_O_Å": 2.61, "nearest_O's_metals": "In at 2.09 Å (5 O), In at 2.14 Å (5 O)", "Bader_charge_e": 0.61}], "film's_change": {"furthest_move": "O by 0.64 Å", "move_over_0.5_Å": "2 O", "bonds_broken": "2 In–O"}, "over_the_lowest_eV": {"r²SCAN": 0.36, "HSE06": 0.17, "DD-PBE0": 0.15, "HISS": 0.0, "HSE06, relaxed": 0.15}, "share_of_the_defect's_time_in_r²SCAN": {"100 °C": "0%", "400 °C": "0%"}, "notes": ["The fit picked this site."]}], "lowest_way_across_in_r²SCAN": {"steps": 24, "sites": "O 132 (In2GaZn), O 142 (In3Zn), O 134 (InZn3), O 88 (In3Zn), O 98 (In2Zn), O 89 (In3Zn), O 127 (In3), O 136 (In2Zn2), O 139 (In3), O 79 (InGaZn), O 165 (In2Ga), O 131 (In3Ga), O 132 (In2GaZn)"}, "limiting_steps": [{"step": "the film rearranges about the defect", "top": "a saddle", "sites": ["In3Zn"], "H_moves_Å": 0.83, "film's_change": {"furthest_move": "In by 1.54 Å", "move_over_0.5_Å": "1 In and 2 O", "bonds_broken": "3 In–O", "bonds_made": "2 In–O and 3 Zn–O"}, "hydrogen": [{"nearest_O_Å": 0.98, "next_O_Å": 1.78, "between_those_O_Å": 2.73, "nearest_O's_metals": "In at 2.19 Å (6 O), In at 2.19 Å (6 O), Zn at 2.48 Å (5 O)", "Bader_charge_e": 0.6}], "atoms_within_3.5_Å_of_the_moving_H_xyz": "H 0.00 0.00 0.00; O -0.47 0.17 -0.84; O 1.11 -0.68 1.22; In 2.45 -0.02 -0.37; Zn -0.15 -2.28 -1.09; Zn -1.43 -1.09 1.85; In -2.49 0.97 -0.54; O -1.27 -2.43 0.47; In 0.13 1.24 -2.66; O 1.84 -1.89 -1.37; In 0.98 0.89 2.70; O 2.28 1.82 0.78; O -1.06 0.59 3.02; O -3.02 -0.03 1.32; O 2.31 0.72 -2.33", "imaginary_wavenumber_cm⁻¹": 82, "over_the_lowest_site_eV": {"r²SCAN": 1.41, "HSE06": 1.39, "DD-PBE0": 1.39, "HISS": 1.47, "HSE06, relaxed": 1.37}, "prefactor_from_r²SCAN's_lowest_site_THz": {"100 °C": 1.4, "200 °C": 1.8, "300 °C": 2.2, "400 °C": 2.5}, "share_of_the_network's_resistance_in_r²SCAN": {"100 °C": "40%", "400 °C": "9%"}}, {"step": "the proton moves to another O", "top": "a saddle", "sites": ["InGaZn", "In3"], "H_moves_Å": 1.65, "film's_change": {"furthest_move": "Zn by 0.45 Å", "bonds_made": "1 In–O and 1 Zn–O"}, "hydrogen": [{"nearest_O_Å": 1.165, "next_O_Å": 1.32, "between_those_O_Å": 2.46, "nearest_O's_metals": "Ga at 1.88 Å (4 O), Ga at 2.02 Å (5 O), Zn at 2.16 Å (4 O)", "Bader_charge_e": 0.6}], "atoms_within_3.5_Å_of_the_moving_H_xyz": "H 0.00 0.00 0.00; O -0.44 -0.99 -0.43; O 0.41 0.93 0.84; Ga 0.61 -1.62 1.17; O 2.23 -0.92 0.29; Zn -1.20 1.06 1.86; O 0.87 0.84 -2.16; Zn -2.31 -0.10 -1.01; In 0.75 2.31 -0.72; O -1.10 -1.08 2.10; Ga 0.27 -1.92 -1.91; O -2.48 1.26 0.35; Ga 2.36 0.57 1.64; O 1.41 -0.95 2.80; In 2.88 0.14 -1.58; O 2.83 1.71 -0.01; Zn -2.84 -1.46 1.34", "over_the_lowest_site_eV": {"r²SCAN": 1.63, "HSE06": 1.54, "DD-PBE0": 1.53, "HISS": 1.57, "HSE06, relaxed": 1.48}, "share_of_the_network's_resistance_in_r²SCAN": {"100 °C": "11%", "400 °C": "13%"}, "sets_the_barrier_in": ["HISS", "HSE06, relaxed"]}, {"step": "the film rearranges about the defect", "top": "a saddle", "sites": ["InZn3"], "H_moves_Å": 0.8, "film's_change": {"furthest_move": "In by 1.77 Å", "move_over_0.5_Å": "1 In and 1 Zn", "bonds_broken": "4 In–O, 2 Ga–O and 1 Zn–O", "bonds_made": "1 In–O"}, "hydrogen": [{"nearest_O_Å": 0.986, "next_O_Å": 1.81, "between_those_O_Å": 2.73, "nearest_O's_metals": "Zn at 1.95 Å (4 O), Zn at 2.05 Å (5 O), Zn at 2.34 Å (5 O)", "Bader_charge_e": 0.59}], "atoms_within_3.5_Å_of_the_moving_H_xyz": "H 0.00 0.00 0.00; O 0.60 -0.77 -0.10; O -0.65 1.47 0.84; Zn 1.02 0.73 1.64; Zn -0.80 -1.76 -1.03; O -1.00 0.62 -1.87; Zn 1.85 -0.39 -1.68; In -0.17 2.55 -1.01; O 1.84 1.69 -1.40; O 0.82 -0.82 2.84; Ga -2.82 0.32 -1.35; Ga -2.45 1.13 1.63; O -2.15 -0.71 2.21; O -2.70 -1.47 -0.92; In 0.52 -2.62 1.81; O 3.02 0.87 1.06; O -1.01 -3.18 0.56", "imaginary_wavenumber_cm⁻¹": 77, "over_the_lowest_site_eV": {"r²SCAN": 1.38, "HSE06": 1.38, "DD-PBE0": 1.38, "HISS": 1.54, "HSE06, relaxed": 1.37}, "prefactor_from_r²SCAN's_lowest_site_THz": {"100 °C": 5.2, "200 °C": 6.6, "300 °C": 7.9, "400 °C": 8.9}, "share_of_the_network's_resistance_in_r²SCAN": {"100 °C": "12%", "400 °C": "9%"}}, {"step": "the proton moves to another O", "top": "a saddle", "sites": ["In3Ga", "In2GaZn"], "H_moves_Å": 1.31, "film's_change": {"furthest_move": "O by 0.70 Å", "move_over_0.5_Å": "2 O", "bonds_broken": "1 Ga–O", "bonds_made": "3 In–O and 1 Zn–O"}, "hydrogen": [{"nearest_O_Å": 1.246, "next_O_Å": 1.27, "between_those_O_Å": 2.52, "nearest_O's_metals": "Zn at 2.02 Å (4 O), In at 2.22 Å (6 O), In at 2.29 Å (6 O)", "Bader_charge_e": 0.61}], "atoms_within_3.5_Å_of_the_moving_H_xyz": "H 0.00 0.00 0.00; O 1.20 -0.28 0.17; O -1.23 0.31 -0.12; Zn 2.08 1.28 -0.76; In -2.11 -1.29 -1.27; In 1.14 -1.19 2.27; In -1.61 2.12 0.95; O -0.16 -2.27 -1.80; O 0.97 1.44 -2.33; In 1.89 -2.07 -0.94; O -0.17 1.96 2.39; O -0.91 -1.60 2.48; O 1.04 -3.00 0.78; O 1.74 2.86 0.32; In -1.02 1.99 -2.54; O -1.51 -0.05 -3.06; Ga 1.61 2.25 2.04", "imaginary_wavenumber_cm⁻¹": 1175, "over_the_lowest_site_eV": {"r²SCAN": 1.54, "HSE06": 1.52, "DD-PBE0": 1.52, "HISS": 1.6, "HSE06, relaxed": 1.51}, "prefactor_from_r²SCAN's_lowest_site_THz": {"100 °C": 620.0, "200 °C": 280.0, "300 °C": 180.0, "400 °C": 140.0}, "share_of_the_network's_resistance_in_r²SCAN": {"100 °C": "6%", "400 °C": "4%"}, "sets_the_barrier_in": ["r²SCAN", "HSE06"]}, {"step": "the proton turns on its O", "top": "a saddle", "sites": ["In2Zn2"], "H_moves_Å": 2.6, "film's_change": {"furthest_move": "Zn by 0.82 Å", "move_over_0.5_Å": "1 Zn and 1 O", "bonds_broken": "1 Zn–O", "bonds_made": "1 Zn–O"}, "hydrogen": [{"nearest_O_Å": 0.972, "next_O_Å": 2.44, "between_those_O_Å": 2.77, "nearest_O's_metals": "Zn at 2.02 Å (4 O), In at 2.21 Å (5 O), In at 2.44 Å (6 O)", "Bader_charge_e": 0.57}], "atoms_within_3.5_Å_of_the_moving_H_xyz": "H 0.00 0.00 0.00; O 0.73 -0.64 0.05; Zn 0.22 -1.16 -1.83; Zn 0.95 1.93 0.91; O 0.11 0.94 2.24; In 0.37 -1.06 2.19; O -1.19 0.12 -2.24; O -0.66 2.46 -0.16; O 2.47 1.71 -0.08; Zn -1.80 1.92 -1.64; O -2.20 -2.18 -0.21; O 0.13 -2.99 1.37; In 1.66 -2.89 -0.03; In -3.09 -0.60 -1.27; O -1.68 -1.28 2.68; O -3.38 0.40 0.64", "imaginary_wavenumber_cm⁻¹": 116, "over_the_lowest_site_eV": {"r²SCAN": 1.58, "HSE06": 1.52, "DD-PBE0": 1.52, "HISS": 1.53, "HSE06, relaxed": 1.51}, "prefactor_from_r²SCAN's_lowest_site_THz": {"100 °C": 3.7, "200 °C": 5.2, "300 °C": 6.5, "400 °C": 7.7}, "share_of_the_network's_resistance_in_r²SCAN": {"100 °C": "1%", "400 °C": "4%"}, "sets_the_barrier_in": ["DD-PBE0"]}], "long-range_barrier_eV": {"r²SCAN": 1.53, "HSE06": 1.52, "DD-PBE0": 1.52, "HISS": 1.57, "HSE06, relaxed": 1.48}, "its_range_across_methods": {"eV": 0.08, "percent_of_their_mean": 6}, "that_barrier_plus_the_lowest_site's_formation_energy_eV": {"r²SCAN": -0.17, "HSE06": 0.04, "DD-PBE0": 0.37, "HISS": 0.42, "HSE06, relaxed": 0.1}, "level_(+1/−1)_between_the_lowest_forms,_with_H⁻_alone_at_−1,_from_the_conduction_edge_eV": {"r²SCAN": 1.24, "HSE06": 1.04, "DD-PBE0": 0.69, "HISS": 0.61, "HSE06, relaxed": 0.99}, "that_level_with_the_lower_of_H⁻_and_a_hydroxyl_beside_two_trapped_electrons_eV": {"r²SCAN": 1.08, "HSE06": 0.85, "DD-PBE0": 0.52, "HISS": 0.59, "HSE06, relaxed": 0.8}, "methods_agree_on_that_one's_sign": true, "diffusivity": {"100 °C": {"log10_of_D_in_cm²/s": {"r²SCAN": -21.5, "HSE06": -20.8, "DD-PBE0": -20.8, "HISS": -19.9, "HSE06, relaxed": -20.3}, "range_in_decades": 1.6, "log10_of_D_at_the_edge": "the same", "proton's_over_deuteron's_in_r²SCAN": 1.3}, "200 °C": {"log10_of_D_in_cm²/s": {"r²SCAN": -17.4, "HSE06": -16.7, "DD-PBE0": -16.6, "HISS": -16.0, "HSE06, relaxed": -16.4}, "range_in_decades": 1.4, "log10_of_D_at_the_edge": "the same", "proton's_over_deuteron's_in_r²SCAN": 1.2}, "300 °C": {"log10_of_D_in_cm²/s": {"r²SCAN": -14.6, "HSE06": -14.0, "DD-PBE0": -13.9, "HISS": -13.4, "HSE06, relaxed": -13.8}, "range_in_decades": 1.2, "log10_of_D_at_the_edge": "the same", "proton's_over_deuteron's_in_r²SCAN": 1.2}, "400 °C": {"log10_of_D_in_cm²/s": {"r²SCAN": -12.6, "HSE06": -12.1, "DD-PBE0": -12.0, "HISS": -11.5, "HSE06, relaxed": -11.9}, "range_in_decades": 1.1, "log10_of_D_at_the_edge": "the same", "proton's_over_deuteron's_in_r²SCAN": 1.2}}, "Arrhenius_fit_of_D": {"activation_energy_eV": {"r²SCAN": 1.47, "HSE06": 1.45, "DD-PBE0": 1.45, "HISS": 1.4, "HSE06, relaxed": 1.4}, "log10_of_D0_in_cm²/s": {"r²SCAN": -1.6, "HSE06": -1.2, "DD-PBE0": -1.2, "HISS": -1.0, "HSE06, relaxed": -1.4}}, "notes": ["In the search, the defect was undone at 82 minima of charge +1, and the film gained under 0.05 eV at each.", "Of the minima that the fit picked, 1 was converged and kept; 1 was passed over for a likely gain of the film's, which wasn't added back.", "At 2 of these sites and saddles the modes failed, or didn't suit a minimum or a saddle, so the others' stand in."], "run_times": ["rough r²SCAN relaxations of a search, in our DFT code, 66 runs (168 atoms): 39 to 202 s each on 4 vCPUs (AMD EPYC, Intel Xeon).", "rough r²SCAN searches for saddles, from guesses or nudged elastic bands, with their descents, in our DFT code, 120 runs (169 atoms): 898 to 3,912 s each on 4 vCPUs (AMD EPYC).", "rough r²SCAN searches for saddles, from guesses or nudged elastic bands, with their descents, in our DFT code, 26 runs (169 atoms): 86 to 1,045 s each on 8 vCPUs (AMD EPYC, Intel Xeon).", "rough r²SCAN nudged elastic bands with twice the images, and their saddles and descents, in our DFT code (169 atoms): 578 s on 8 vCPUs (AMD EPYC).", "rough r²SCAN relaxations of a search, in our DFT code, 23 runs (168 atoms): 25 to 179 s each on 8 vCPUs (AMD EPYC, Intel Xeon).", "r²SCAN relaxation and single point, in our DFT code, 2 runs (169 atoms): 13 to 14 s each on one H200.", "single points in HSE06, DD-PBE0, HISS, with the search for lower states, in our DFT code, 13 runs (169 atoms): 38 to 72 s each on one H200.", "HSE06 relaxation and single point, in our DFT code, 2 runs (169 atoms): 22 to 28 s each on one H200.", "the whole cell's rough r²SCAN force constants, by finite differences, in our DFT code, 13 runs (169 atoms): 119 to 177 s each on one H200.", "r²SCAN saddle search and single point, in our DFT code, 11 runs (169 atoms): 13 to 23 s each on one H200.", "HSE06 saddle search and single point, in our DFT code, 11 runs (169 atoms): 28 to 51 s each on one H200.", "the molecule H₂ in each method, in our DFT code (2 atoms): 46 s on one H200.", "r²SCAN saddle search and single point, in our DFT code, 14 runs (169 atoms): 191 to 312 s each on 8 vCPUs (AMD EPYC, Intel Xeon).", "single points in HSE06, DD-PBE0, HISS, with the search for lower states, in our DFT code, 16 runs (169 atoms): 41 to 65 s each on one H100.", "HSE06 saddle search and single point, in our DFT code, 14 runs (169 atoms): 30 to 68 s each on one H100.", "the whole cell's rough r²SCAN force constants, by finite differences, in our DFT code, 15 runs (169 atoms): 142 to 194 s each on one H100.", "r²SCAN relaxation and single point, in our DFT code, 2 runs (169 atoms): 168 to 188 s each on 8 vCPUs (AMD EPYC).", "HSE06 relaxation and single point, in our DFT code, 2 runs (169 atoms): 25 to 31 s each on one H100."]}